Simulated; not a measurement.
{"formula": "Na2Ca3BiO6", "space_group": "C2/m", "property": "electric field gradients and quadrupole couplings", "method": {"name": "r²SCAN", "program": "dft", "known_error": "In our tests on 74 crystals, none a known magnet or with a U, 83 quadrupole couplings lay typically 10% from the measured ones, but small ones can be far off, and in four salts with nearly degenerate d orbitals Fe's Mössbauer splittings were mostly 1.6 to 3 times too large."}, "notes": ["The gradients are for atoms at rest. Vzz is the tensor's principal value of largest size. A coupling is the size of eQVzz/h, for the isotope's tabulated quadrupole moment Q (Stone, IAEA, INDC(NDS)-0833, 2021, and for Bi arXiv:2503.19488). A site's number counts its element's sites in the structure's order. The gradients are calculated with harder PAW data than usual, which can change the gradients at elements other than Bi by about a tenth.", "Spin–orbit coupling is left out, which can move the gradients at and beside Bi. In our tests it moved some heavy elements' by next to nothing, and Bi's in Bi₂Se₃ by over half.", "The gradients are those of the magnetic state, whose order, uneven filling of the orbitals or slight distortion can give a site a gradient or an asymmetry that the structure's symmetry forbids. Where it makes a site's atoms differ, the largest is given. An NQR line leaves out the hyperfine field of that order, which would split it.", "The remaining notes are on the crystal's structure and ground state.", "Without a U, r²SCAN can turn an insulating oxide or halide with moments into a metal.", "r²SCAN can give a metal moments that are too large, or that the real one lacks, and can choose the wrong order."], "caution": "The crystal's structure or ground state is in some doubt; see the notes after the results.", "structure": {"cell": {"a": 5.891, "b": 10.172, "c": 5.788, "beta": 109.79}, "sites": [["Na", "4g", 0, 0.1659, 0], ["Ca", "2c", 0, 0, 0.5], ["Ca", "4h", 0, 0.3283, 0.5], ["Bi", "2b", 0, 0.5, 0], ["O", "4i", 0.2735, 0, 0.2524], ["O", "8j", 0.2425, 0.343, 0.2563]], "relaxed_in": "r²SCAN", "starting_structure": "a calculated one from the Alexandria database"}, "values": {"sites": {"Na": {"Vzz_1e21_V_per_m2": 0.28, "asymmetry": 0.09, "isotope": "23Na", "quadrupole_coupling_size_MHz": 0.707, "highest_NQR_line_MHz": 0.354}, "Ca1": {"Vzz_1e21_V_per_m2": 4.29, "asymmetry": 0.44, "isotope": "43Ca", "quadrupole_coupling_size_MHz": 4.24, "highest_NQR_line_MHz": 0.889}, "Ca2": {"Vzz_1e21_V_per_m2": -1.95, "asymmetry": 0.56, "isotope": "43Ca", "quadrupole_coupling_size_MHz": 1.92, "highest_NQR_line_MHz": 0.398}, "Bi": {"Vzz_1e21_V_per_m2": -6.74, "asymmetry": 0.58, "Vzz_axis": "at 21° to its shortest bond (to O)", "isotope": "209Bi", "quadrupole_coupling_size_MHz": 68.8, "highest_NQR_line_MHz": 11.1}, "O1": {"Vzz_1e21_V_per_m2": 7.85, "asymmetry": 0.1, "isotope": "17O", "quadrupole_coupling_size_MHz": 4.86, "highest_NQR_line_MHz": 1.46}, "O2": {"Vzz_1e21_V_per_m2": 6.99, "asymmetry": 0.02, "isotope": "17O", "quadrupole_coupling_size_MHz": 4.33, "highest_NQR_line_MHz": 1.3}}}, "ground_state": {"method": "r²SCAN", "program": "dft", "energy_above_hull_meV_per_atom": 53, "magnetic_order": "ferromagnetic", "kind_of_order_is_decided_in_this_method": false}, "notes_on_the_results": {"notes": ["By Löwdin's projections, Bi's p orbital along the axis of Vzz holds 0.58 electrons, and the two across it 0.58 each on average. These counts move charge from anions to cations, so they compare only between sites with like neighbours, and to about 0.03 electron. In our tests an imbalance of under 0.2 electron followed the gradient poorly.", "At Na, Ca1, Ca2, O1 and O2, a coarser mesh of k-points may change the gradient by up to a quarter, or by 0.04 × 10²¹ V/m² where it is small.", "The remaining notes are on the crystal's structure and ground state.", "The magnetic order is undecided, since a rougher run with opposed spins, which are slight within the atomic spheres, ended near or below parallel spins and wasn't followed up.", "By the formula's charges, its Bi has a partly filled s shell, so in the real crystal those ions may split into two valences, and have no moments. In our tests the lowest forms of BaBiO₃, SrBiO₃ and BiO₂ had two Bi sites and no moments."]}, "run_times": {"this_property": ["r²SCAN single point with electric field gradients, 2 runs (12 atoms, spin-polarised, 800 eV cutoff): 65 s (576 k-points) and 3.2 min (11×11×11 k-mesh) on 16 vCPUs (Intel Xeon).", "r²SCAN single point (12 atoms, 576 k-points, spin-polarised): 30 s on 16 vCPUs (Intel Xeon).", "Together these used 77 vCPU-minutes."]}}